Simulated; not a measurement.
{"formula": "GeSe2", "space_group": "I-42d", "property": "a dopant's or impurity's charge states, levels and formation energy", "of": {"defect": "interstitial Ar"}, "series": ["Guests between the atoms in GeSe2 (I-42d)", "Ar between the atoms in different crystals"], "results": {"r²SCAN+rVV10": {"method": {"name": "r²SCAN+rVV10 supercell at one k-point, searched from several starting structures in PBEsol, corrected for its size, and set against HSE06's band edges", "program": "VASP 6.6.1 for the supercells and the alignment of the band edges, and our DFT code for the host's permittivities, gap in HSE06 and competing phases, with our own scripts for the search, the relaxations and the size correction", "known_error": "As it's run here, against 10 measured levels of interstitials (all in Si or Ge), this method was 0.08 eV off on average, or 7% of the gap (18% at worst), where guessing mid-gap is 27% off. Any that it didn't find in the gap (2) count as at its edge. That passed our mark. The tests of the method as it's run here weren't blind: the calculation, and our rules for which values count, were refined after results on those cases had been seen, though nothing was fitted to them. Formation energies were checked only for 8 interstitial 3d metals in Si, and were 0.43 eV (16%) from measured ones on average, and mostly too low.", "formation_energies": "They are VASP's, and aren't shifted to our DFT code's, since no repeat in that code gave one. Only one of the host's elements is set by our DFT code's formation energy of the host. VASP's PAW files here are lighter, and on 247 binary compounds such files' formation energies differed from our DFT code's by 2% on average, but by up to 0.6 eV an ion in oxides."}, "values": {"stable_charges": null, "transition_levels": null, "formation_energy_with_fermi_level_at_valence_band_top_eV": null, "formation_energy_with_fermi_level_in_mid_gap_eV": null}}, "HSE06": {"method": {"name": "HSE06 supercell at one k-point, with the atoms relaxed from where r²SCAN+rVV10 left them after a search in PBEsol, and corrected for its size", "program": "Our DFT code, after the semilocal runs in VASP 6.6.1, with our own scripts for the search, the relaxations and the size correction", "known_error": "As it's run here, against 9 measured levels of interstitials (all in Si or Ge), this method was 0.13 eV off on average, or 12% of the gap (28% at worst), where guessing mid-gap is 26% off. Any that it didn't find in the gap (2) count as at its edge. That missed our pass mark, since it lacked over a fifth of the levels. It gave no value for 1 more. The tests of the method as it's run here weren't blind: the calculation, and our rules for which values count, were refined after results on those cases had been seen, though nothing was fitted to them."}, "values": {"stable_charges": null, "transition_levels": null}}, "DD-RSH-CAM": {"method": {"name": "DD-RSH-CAM supercell at one k-point, with the atoms relaxed from where r²SCAN+rVV10 left them after a search in PBEsol, and corrected for its size", "program": "Our DFT code, after the semilocal runs in VASP 6.6.1, with our own scripts for the search, the relaxations and the size correction", "known_error": "As it's run here, against 9 measured levels of interstitials (all in Si or Ge), this method was 0.23 eV off on average, or 20% of the gap (54% at worst), and mostly too high, where guessing mid-gap is 26% off. Any that it didn't find in the gap (2) count as at its edge. That missed our pass mark, since it lacked over a fifth of the levels. It gave no value for 1 more. The tests of the method as it's run here weren't blind: the calculation, and our rules for which values count, were refined after results on those cases had been seen, though nothing was fitted to them."}, "values": {"stable_charges": null, "transition_levels": null}}}, "explaining_quantities": {"about": "These are for the first supercell, and the charges that came out stable, except those whose energy is only an estimate. Each functional relaxes from the last one's structure, and stops once it's predicted to gain under 8 meV more (16 in r²SCAN, after its first step), so distances may be a few hundredths of an Å off its own minimum, or still the last one's. One k-point can split bonds that should be equal, by as much as 6% for a soft centre in a narrow gap, and so a splitting of that size doesn't show a real distortion. A guest's move off its site may be false too. Orbitals are Kohn–Sham ones at the supercell's one k-point, which misses the band edges, and count from that functional's own valence-band top with no correction for the cell's charge, so they aren't transition levels. The nearest atoms needn't all be bonded.", "host_band_edges_on_r²SCAN+rVV10's_structure_with_the_mean_potentials_aligned": {"r²SCAN+rVV10": {"valence_band_top_eV": 0.0, "conduction_band_bottom_eV": 1.8}, "HSE06": {"valence_band_top_eV": -0.28, "conduction_band_bottom_eV": 2.09}}, "r²SCAN+rVV10": {"moments_and_shares": "within VASP's atomic spheres", "by_charge": {"+2": {"is_settled": false, "nearest_atoms_Å": {"Se": [2.77, 3.03, 3.19, 3.31], "Ge": [3.21, 3.38]}, "largest_move_of_a_host_atom_Å": 1.54, "the_cell's_moment_μB": 0, "highest_filled_orbital": {"eV": -0.09, "percent_on_the_guest": 0}, "lowest_empty_orbital": {"eV": 0.91, "percent_on_the_guest": 3}}, "0": {"is_settled": false, "nearest_atoms_Å": {"Se": [2.94, 2.99, 3.08, 3.2, 3.59], "Ge": [3.42, 3.52, 3.58]}, "largest_move_of_a_host_atom_Å": 0.99, "the_cell's_moment_μB": 0, "highest_filled_orbital": {"eV": 0.08, "percent_on_the_guest": 7}, "lowest_empty_orbital": {"eV": 2.02, "percent_on_the_guest": 0}}, "-2": {"is_settled": false, "nearest_atoms_Å": {"Se": [3.02, 3.04, 3.16, 3.25, 3.72, 3.78], "Ge": [3.4, 3.43, 3.57, 3.73]}, "largest_move_of_a_host_atom_Å": 1.22, "the_cell's_moment_μB": 0, "highest_filled_orbital": {"eV": 0.65, "percent_on_the_guest": 0}, "lowest_empty_orbital": {"eV": 1.97, "percent_on_the_guest": 0}}}}, "HSE06": {"moments_and_shares": "Hirshfeld's and Voronoi's, in our DFT code", "by_charge": {"+2": {"is_settled": false, "nearest_atoms_Å": {"Se": [2.77, 3.03, 3.2, 3.32], "Ge": [3.22, 3.39]}, "largest_move_of_a_host_atom_Å": 1.53, "the_cell's_moment_μB": 0, "highest_filled_orbital": {"eV": -0.12, "percent_on_the_guest": 0}, "lowest_empty_orbital": {"eV": 1.45, "percent_on_the_guest": 2}}, "0": {"is_settled": false, "nearest_atoms_Å": {"Se": [2.97, 3.01, 3.08, 3.21, 3.61], "Ge": [3.43, 3.52, 3.61]}, "largest_move_of_a_host_atom_Å": 1.0, "the_cell's_moment_μB": 0, "highest_filled_orbital": {"eV": 0.04, "percent_on_the_guest": 4}, "lowest_empty_orbital": {"eV": 2.68, "percent_on_the_guest": 0}}, "-2": {"is_settled": false, "nearest_atoms_Å": {"Se": [3.03, 3.05, 3.17, 3.26, 3.71, 3.78], "Ge": [3.42, 3.43, 3.57, 3.74]}, "largest_move_of_a_host_atom_Å": 1.21, "the_cell's_moment_μB": 0, "highest_filled_orbital": {"eV": 0.85, "percent_on_the_guest": 0}, "lowest_empty_orbital": {"eV": 2.61, "percent_on_the_guest": 0}}}}, "DD-RSH-CAM": {"moments_and_shares": "Hirshfeld's and Voronoi's, in our DFT code", "by_charge": {"+2": {"is_settled": false, "nearest_atoms_Å": {"Se": [2.77, 3.03, 3.19, 3.32], "Ge": [3.22, 3.39]}, "largest_move_of_a_host_atom_Å": 1.54, "the_cell's_moment_μB": 0, "highest_filled_orbital": {"eV": -0.1, "percent_on_the_guest": 0}, "lowest_empty_orbital": {"eV": 1.86, "percent_on_the_guest": 2}}, "0": {"is_settled": false, "nearest_atoms_Å": {"Se": [2.96, 3.01, 3.07, 3.2, 3.61], "Ge": [3.43, 3.52, 3.62]}, "largest_move_of_a_host_atom_Å": 0.98, "the_cell's_moment_μB": 0, "highest_filled_orbital": {"eV": 0.05, "percent_on_the_guest": 4}, "lowest_empty_orbital": {"eV": 3.1, "percent_on_the_guest": 0}}, "-2": {"is_settled": false, "nearest_atoms_Å": {"Se": [3.03, 3.04, 3.16, 3.25, 3.7, 3.78], "Ge": [3.42, 3.43, 3.57, 3.74]}, "the_cell's_moment_μB": 0, "highest_filled_orbital": {"eV": 0.94, "percent_on_the_guest": 0}, "lowest_empty_orbital": {"eV": 3.04, "percent_on_the_guest": 0}}}}}, "structure": {"host": {"relaxed_in": "r²SCAN+rVV10", "relaxed_by": "our DFT code", "cell": {"a": 5.793, "c": 9.642}, "sites": [["Ge", "4a", 0, 0, 0], ["Se", "8d", 0.2477, 0.25, 0.125]], "starting_structure": "a calculated one from the Materials Project"}, "defect_in_r²SCAN+rVV10": {"supercell_vectors_Å": [[-11.586, 0.0, 0.0], [0.0, -11.586, 0.0], [-5.793, -5.793, 9.642]], "the_16_nearest_atoms_from_the_guest_by_charge_Å": {"+2, not settled": [["Se", 0.69, -1.96, -1.84], ["Se", 0.8, 2.29, 1.82], ["Se", -2.5, -0.8, 1.81], ["Ge", 2.09, 0.5, -2.38], ["Se", -2.3, 2.23, -0.82], ["Ge", 2.11, -2.63, 0.24], ["Ge", -0.84, -2.21, 2.77], ["Se", 3.35, -0.91, 1.34], ["Se", 0.54, 2.0, -3.27], ["Se", 3.37, 1.81, -0.87], ["Se", 0.72, -0.82, 3.91], ["Se", -2.36, -0.74, -3.23], ["Se", 0.48, -3.77, 1.5], ["Ge", 2.12, 3.52, 0.31], ["Ge", -3.74, 0.71, -1.94], ["Se", -2.33, -3.68, -0.74]], "0, not settled": [["Se", -2.1, -1.15, 1.71], ["Se", 1.85, -0.92, -2.16], ["Se", 1.36, 2.55, 1.06], ["Se", -1.75, 2.28, -1.42], ["Ge", -0.16, -2.11, -2.69], ["Ge", 2.67, 0.88, 2.11], ["Ge", 2.86, -2.11, -0.38], ["Se", 1.26, -0.59, 3.31], ["Se", 1.35, -3.47, 0.84], ["Ge", -3.17, -2.22, -0.08], ["Se", -1.52, -3.45, -1.28], ["Ge", -3.29, 0.79, 2.35], ["Se", -1.66, -0.65, -3.8], ["Se", 4.14, -0.56, 0.9], ["Se", -1.7, 2.24, 3.4], ["Ge", -0.28, 3.7, -2.62]], "-2, not settled": [["Se", 0.77, 2.18, 1.95], ["Se", 1.12, -1.72, -2.24], ["Se", -2.71, -1.19, 1.12], ["Se", -2.4, 1.86, -1.15], ["Ge", 2.1, -2.66, -0.29], ["Ge", -0.99, -2.46, 2.17], ["Ge", 2.24, 0.32, -2.76], ["Se", 0.45, -1.17, 3.51], ["Ge", 1.95, 3.17, 0.24], ["Se", 3.42, -1.21, 1.04], ["Se", 3.29, 1.6, -1.09], ["Se", 0.38, -3.85, 0.81], ["Se", 0.6, 1.78, -3.74], ["Se", -2.33, -1.0, -3.53], ["Se", -2.62, 1.35, 3.45], ["Ge", -3.83, 0.45, -2.39]]}}}, "notes": {"on all the methods": ["Where this defect is positive or negative, the Ar atom itself probably stays neutral, and the carriers lie mostly on the host's atoms, so those levels aren't Ar's own. It wasn't tested whether the same distortion would hold them without the Ar, and no barrier to it was calculated.", "Charges from +2 to −2 were calculated, in a supercell of 48 atoms whose images lie 11.6 Å apart. There, at one mean-value k-point, away from Γ, VASP relaxed 20 defect structures with PBEsol, and then, with r²SCAN+rVV10, the best at each charge that the defect held. A relaxation stops, often at its first step in the second functional, once it is predicted to gain under 4 meV more in the first or 8 meV in the second (16 after its first step), and that gain is counted. One that runs out of steps may have up to 50 meV left. The size correction (after Kumagai and Oba) uses a static permittivity of 9.4 to 10.5 by axis.", "At a charge of −2 at least one starting structure didn't settle, or moved atoms too far out for this cell, and is left out. At a charge of −2 even the tetrahedra far from the defect turn, though they keep their bonds, so the energy there depends more than usual on the cell's size.", "Only its likeliest places were calculated, so a lower one may have been missed.", "A guest that takes a host atom's site, and leaves that atom between the others, can count as this defect too, but the search often misses such forms. The values aren't compared with those of the two as separate defects, which may cost less.", "Only the nearest neighbours are listed, so longer bonds may be left out.", "Every value leaves out spin–orbit coupling, which in r²SCAN+rVV10 narrows the host's gap by 0.06 eV (4%).", "The host was relaxed with its symmetry kept. On a coarser k-mesh that both codes took, VASP's gap with the supercell's PAW files differs from our DFT code's in HSE06 by +0.000 eV (+0.0%), and in DD-RSH-CAM by −0.019 eV (−0.7%).", "DD-RSH-CAM's share of exact exchange comes from the electronic permittivity in r²SCAN, and wasn't made self-consistent. Fitted to the screening in the random-phase approximation on r²SCAN's bands, its inverse range is 1.19 Å⁻¹.", "The search can miss a lower structure. In the quickest 59 settled defects of a random sample, twelve further random starting structures at each charge that they held lowered the least energy at some Fermi level by over 0.1 eV in 8, in r²SCAN's first supercell, and by up to 1.3 eV (26% of that gap). This record's search had no such random structures.", "To scale any error here, 0.1 eV is 4.2% of this crystal's gap in HSE06. The tests and other runs of ours that the methods' notes cite mostly used earlier builds of the programs."], "on r²SCAN+rVV10": ["The band edges are HSE06's, by our DFT code, 2.4 eV apart, with the top placed by VASP. Aligned by the mean electrostatic potential, HSE06's valence-band top lies 0.28 eV below r²SCAN+rVV10's, and its conduction-band bottom 0.29 eV above r²SCAN+rVV10's, whose gap is 1.80 eV with the supercell's settings. Unless it is said below, a deep level stays put while those edges move, so its depth changes by that edge's shift.", "The defect's levels aren't settled, since at a charge of −2 a rearrangement reached the far half of the cell. Started from the same rearrangement, the perfect supercell gains nothing that matters in PBEsol, so the rearrangement is the defect's own, and reaches too far for this cell.", "The study goes on without counting those runs of the defect, so none of the numbers below is settled. As the Fermi level rises through the gap, the defect's charge goes from +2 to 0, then −2. (+2/0) isn't settled: at a charge of +1, no state was found that holds its electron, but with a calculated band mass of 0.67 free-electron masses that would be bound too tightly for a hydrogen-like model. Whatever that state's energy, the charges +2 and 0 cross 0.22 eV above the valence-band top and 2.16 eV below the conduction-band bottom. The charge of 0 may not be stable at all, since the state at a charge of +1 may lie lower. (0/−2) lies 1.86 eV above the valence-band top and 0.52 eV below the conduction-band bottom. It takes more than one electron at once (negative U), and there the charge −1 lies 0.18 eV higher.", "At a charge of 0, it has 5 Se at 2.94 to 3.59 Å and 3 Ge at 3.42 to 3.58 Å, and 2 Se atoms have moved 1.0 Å away from it. At a charge of +2, it has 4 Se at 2.77 to 3.31 Å and 2 Ge at 3.21 to 3.38 Å, and one Se atom has moved 1.5 Å away from it, and two Se have formed a bond of 2.38 Å. At a charge of −2, it has 4 Se at 3.02 to 3.25 Å and 3 Ge at 3.40 to 3.57 Å, and 2 Se atoms have moved 1.0 to 1.2 Å away from it.", "Formation energy, not settled: 2.20 eV with the Fermi level in mid-gap (1.76 eV at the valence-band top and 1.16 eV at the conduction-band bottom), under the conditions of growth that favour the defect most, with a chemical potential, counted from the element at 0 K, of 0.00 eV for Ar, in equilibrium with elemental Ar.", "At a charge of −2 the defect can capture a hole from the valence-band top, which frees 1.68 eV. Its luminescence isn't settled, since its levels aren't, so these numbers are only for information. The atoms then move, by 5.6 amu^½ Å in mass-weighted distance, and give 0.46 eV to phonons, so the emission peaks at 1.22 eV. Of that relaxation, 0.06 eV is the correction for the cell's size, mostly for the ions' polarisation beyond it. The motion and its forces are only those within the cell. By the forces that set off that motion, the phonons' mean energy is 17 meV, and so the Huang–Rhys factor is 28. That makes the band 0.21 eV wide at half its height in the cold, and 0.37 eV at 300 K. The two states' parabolas cross 0.80 eV up, which is the classical barrier to capture without light. Any error in HSE06's gap passes into these energies. This capture is at the level (−1/−2), 1.68 eV above the valence-band top and 0.70 eV below the conduction-band bottom. That isn't among the levels above, since the state at a charge of −1 misses being stable by 0.18 eV where it comes nearest. In that state, with one unpaired electron and 70% of the atoms' spin on two Se and one Ge, it has 4 Se at 3.00 to 3.23 Å and 3 Ge at 3.40 to 3.47 Å, and one Se atom has moved 1.3 Å away from it.", "These further numbers aren't settled. Another state at a charge of −2 isn't counted, since a rearrangement reached the far half of the cell. If it is counted, then by r²SCAN+rVV10's own states, at +2, 0, −1 and −2, (0/−2) lies 0.59 eV below the conduction-band bottom. With a calculated band mass of 0.67 free-electron masses, a hydrogen-like model would bind the electron at a charge of +1 by roughly 0.38 eV, though it doesn't hold for so tight an orbit.", "The chemical potentials rest on energies at 0 K in r²SCAN+rVV10, by our DFT code, of the elements, the host and any competing phases, each relaxed within its symmetry and searched for lower magnetic states in small cells. Those phases were picked from lists of known and predicted crystals by earlier calculations and learned potentials' estimates, so one may have been missed. Unmeasured cells that seem to be only the host with a little of the guest weren't counted."], "on HSE06": ["The defect's levels aren't settled, since at a charge of −2 a rearrangement reached the far half of the cell. Started from the same rearrangement, the perfect supercell gains nothing that matters in PBEsol, so the rearrangement is the defect's own, and reaches too far for this cell. The study goes on without counting those runs of the defect, so none of the numbers below is settled.", "Our DFT code then relaxed the perfect cell and five of the defect's structures in HSE06, on the same lattice but without dispersion forces. The perfect cell's atoms moved by up to 0.02 Å, which gained 0.05 eV, and the defect's structures were given the same moves beforehand. The valence-band top and the gap of 2.44 eV are HSE06's by our DFT code for the crystal's own cell, whose atoms were relaxed likewise, but on a k-mesh and with its symmetry kept. That widened the gap by 0.07 eV.", "At each structure's end our DFT code searched for a lower electronic state, with the net spin free. The atoms were held in that search, so it can miss a state that is lower only once they have moved. For the states that count it found none more than 0.03 eV lower.", "As the Fermi level rises through the gap, the defect's charge goes from +2 to 0, then −2. (+2/0) isn't settled: at a charge of +1, no state was found that holds its electron, but with a calculated band mass of 0.67 free-electron masses that would be bound too tightly for a hydrogen-like model. Whatever that state's energy, the charges +2 and 0 cross 0.20 eV above the valence-band top and 2.25 eV below the conduction-band bottom. The charge of 0 may not be stable at all, since the state at a charge of +1 may lie lower. (0/−2) lies 2.01 eV above the valence-band top and 0.43 eV below the conduction-band bottom. It takes more than one electron at once (negative U), and there the charge −1 lies 0.22 eV higher.", "Counting from the valence-band top, the study from r²SCAN+rVV10's energies, in HSE06's gap of 2.38 eV on r²SCAN's structure, has (+2/0) unsettled at 0.22 eV; (0/−2) at 1.86 eV.", "At a charge of 0, it has 5 Se at 2.97 to 3.61 Å and 3 Ge at 3.43 to 3.61 Å, and 2 Se atoms have moved 1.0 Å away from it. At a charge of +2, it has 4 Se at 2.77 to 3.32 Å and 1 Ge at 3.22 Å, and one Se atom has moved 1.5 Å away from it, and two Se have formed a bond of 2.38 Å. At a charge of −2, it has 4 Se at 3.03 to 3.26 Å and 3 Ge at 3.42 to 3.57 Å, and 2 Se atoms have moved 1.0 to 1.2 Å away from it.", "The defect's own relaxation in HSE06 gained 0.04 eV at +2, 0.02 eV at 0, 0.02 eV at −1 and 0.03 eV at −2.", "At a charge of −2 the defect can capture a hole from the valence-band top, which frees 1.79 eV. Its luminescence isn't settled, since its levels aren't, so these numbers are only for information. The atoms then move, by 5.7 amu^½ Å in mass-weighted distance, and give 0.50 eV to phonons, so the emission peaks at 1.29 eV. Of that relaxation, 0.06 eV is the correction for the cell's size, mostly for the ions' polarisation beyond it. The motion and its forces are only those within the cell. By the forces that set off that motion, the phonons' mean energy is 17 meV, and so the Huang–Rhys factor is 30. That makes the band 0.22 eV wide at half its height in the cold, and 0.39 eV at 300 K. The two states' parabolas cross 0.83 eV up, which is the classical barrier to capture without light. Any error in HSE06's gap passes into these energies. This capture is at the level (−1/−2), 1.79 eV above the valence-band top and 0.65 eV below the conduction-band bottom. That isn't among the levels above, since the state at a charge of −1 misses being stable by 0.22 eV where it comes nearest. In that state, with one unpaired electron and 65% of the atoms' spin on two Se and one Ge, it has 4 Se at 3.01 to 3.24 Å and 3 Ge at 3.42 to 3.47 Å, and one Se atom has moved 1.3 Å away from it.", "These further numbers aren't settled. Another state at a charge of −2 isn't counted, since a rearrangement reached the far half of the cell before the hybrid's own relaxation. If it is counted, then by HSE06's own states, at +2, 0, −1 and −2, (0/−2) lies 0.49 eV below the conduction-band bottom."], "on DD-RSH-CAM": ["The defect's levels aren't settled, since at a charge of −2 a rearrangement reached the far half of the cell. Started from the same rearrangement, the perfect supercell gains nothing that matters in PBEsol, so the rearrangement is the defect's own, and reaches too far for this cell. The study goes on without counting those runs of the defect, so none of the numbers below is settled.", "Our DFT code then relaxed the perfect cell and five of the defect's structures in DD-RSH-CAM, on the same lattice but without dispersion forces. The perfect cell's atoms moved by up to 0.02 Å, which gained 0.07 eV, and the defect's structures were given the same moves beforehand. The valence-band top and the gap of 2.85 eV are DD-RSH-CAM's by our DFT code for the crystal's own cell, whose atoms were relaxed likewise, but on a k-mesh and with its symmetry kept. That widened the gap by 0.09 eV. DD-RSH-CAM's share of exact exchange falls from 100% at short range to 14% at long range, which is the inverse of the crystal's electronic permittivity, and is half way between at 0.4 Å.", "At each structure's end our DFT code searched for a lower electronic state, with the net spin free. The atoms were held in that search, so it can miss a state that is lower only once they have moved. For the states that count it found none more than 0.03 eV lower.", "As the Fermi level rises through the gap, the defect's charge goes from +2 to 0, then −2. (+2/0) isn't settled: at a charge of +1, no state was found that holds its electron, but with a calculated band mass of 0.67 free-electron masses that would be bound too tightly for a hydrogen-like model. Whatever that state's energy, the charges +2 and 0 cross 0.38 eV above the valence-band top and 2.47 eV below the conduction-band bottom. The charge of 0 may not be stable at all, since the state at a charge of +1 may lie lower. (0/−2) lies 2.27 eV above the valence-band top and 0.58 eV below the conduction-band bottom. It takes more than one electron at once (negative U), and there the charge −1 lies 0.23 eV higher.", "Counting from the valence-band top, the study from r²SCAN+rVV10's energies, in HSE06's gap of 2.4 eV, has (+2/0) unsettled at 0.22 eV; (0/−2) at 1.86 eV. That puts (0/−2) 0.52 eV below HSE06's conduction-band bottom.", "At a charge of 0, it has 5 Se at 2.96 to 3.61 Å and 2 Ge at 3.43 to 3.52 Å, and 2 Se atoms have moved 1.0 Å away from it. At a charge of +2, it has 4 Se at 2.77 to 3.32 Å and 1 Ge at 3.22 Å, and one Se atom has moved 1.5 Å away from it, and two Se have formed a bond of 2.36 Å. At a charge of −2, it has 4 Se at 3.03 to 3.25 Å and 3 Ge at 3.42 to 3.57 Å, and 2 Se atoms have moved 1.0 to 1.2 Å away from it.", "The defect's own relaxation in DD-RSH-CAM gained 0.03 eV at +2, 0.02 eV at 0, 0.02 eV at −1 and 0.03 eV at −2.", "At a charge of −2 the defect can capture a hole from the valence-band top, which frees 2.04 eV. Its luminescence isn't settled, since its levels aren't, so these numbers are only for information. The atoms then move, by 5.7 amu^½ Å in mass-weighted distance, and give 0.51 eV to phonons, so the emission peaks at 1.53 eV. Of that relaxation, 0.06 eV is the correction for the cell's size, mostly for the ions' polarisation beyond it. The motion and its forces are only those within the cell. By the forces that set off that motion, the phonons' mean energy is 17 meV, and so the Huang–Rhys factor is 30. That makes the band 0.22 eV wide at half its height in the cold, and 0.39 eV at 300 K. The two states' parabolas cross 1.2 eV up, which is the classical barrier to capture without light. Any error in DD-RSH-CAM's gap passes into these energies. This capture is at the level (−1/−2), 2.04 eV above the valence-band top and 0.81 eV below the conduction-band bottom. That isn't among the levels above, since the state at a charge of −1 misses being stable by 0.23 eV where it comes nearest. In that state, with one unpaired electron and 66% of the atoms' spin on two Se and one Ge, it has 4 Se at 3.01 to 3.24 Å and 3 Ge at 3.42 to 3.47 Å, and one Se atom has moved 1.2 Å away from it.", "These further numbers aren't settled. Another state at a charge of −2 isn't counted, since a rearrangement reached the far half of the cell before the hybrid's own relaxation. If it is counted, then by DD-RSH-CAM's own states, at +2, 0, −1 and −2, (0/−2) lies 0.63 eV below the conduction-band bottom."]}, "run_times": ["HSE06 single point, with a search for lower states, in our DFT code, 2 runs (48 to 49 atoms): 215 to 784 s each on 8 vCPUs (AMD EPYC, Intel Xeon).", "HSE06 relaxation, with a search for lower states, in our DFT code, 6 runs (48 to 49 atoms): 298 to 698 s each on 8 vCPUs (AMD EPYC, Intel Xeon).", "HSE06 band edges of the host in our DFT code, 2 runs (6 atoms): 14 to 20 s each on 16 vCPUs (AMD EPYC).", "HSE06 relaxation of the host's own cell in our DFT code (6 atoms): 11 s on 8 vCPUs (AMD EPYC).", "DD-RSH-CAM single point, with a search for lower states, in our DFT code, 2 runs (48 to 49 atoms): 403 to 605 s each on 8 vCPUs (AMD EPYC, Intel Xeon).", "DD-RSH-CAM relaxation, with a search for lower states, in our DFT code, 6 runs (48 to 49 atoms): 378 to 2,926 s each on 8 vCPUs (AMD EPYC, Intel Xeon).", "DD-RSH-CAM band edges of the host in our DFT code, 2 runs (6 atoms): 26 to 28 s each on 16 vCPUs (AMD EPYC).", "DD-RSH-CAM relaxation of the host's own cell in our DFT code (6 atoms): 17 s on 8 vCPUs (AMD EPYC)."]}